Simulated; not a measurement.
{"formula": "Be2(BO3)F", "space_group": "R-3c", "property": "large polarons", "method": {"name": "r²SCAN, by Fröhlich's model and Feynman's solution of it, from the band masses, the Born charges and the vibrations at Γ", "program": "dft", "known_error": "In our tests on six simple semiconductors and halides, the electrons' coupling lay within 20% of the value that follows from measurements in five (listed by Devreese, arXiv:cond-mat/0004497) and was half of it in CuCl (whose measured phonon we took from memory), and holes, edges of d or f bands and compounds of Pb, Bi or Po weren't tested."}, "notes": ["Masses are in electron masses, at the polar phonons' energy from each band edge, and α is the Fröhlich coupling. The model leaves out short-range forces, which can trap a carrier whatever its α.", "The remaining notes are on the crystal's structure and ground state.", "The gap in r²SCAN is typically 20 to 30% too narrow, by our tests."], "caution": "Some of these results are doubtful; see the notes after them.", "structure": {"cell": {"a": 4.438, "c": 24.951}, "sites": [["Be", "12c", 0, 0, 0.0629], ["B", "6a", 0, 0, 0.25], ["O", "18e", 0.3087, 0, 0.25], ["F", "6b", 0, 0, 0]], "relaxed_in": "r²SCAN", "starting_structure": "a measured one from the Crystallography Open Database"}, "values": {"electron_frohlich_coupling": 1.77, "electron_polaron_binding_meV": 222, "electron_polaron_mass_m_e": 0.88, "hole_frohlich_coupling": 3.47, "hole_polaron_binding_meV": 444, "hole_polaron_mass_m_e": 6.5, "mean_longitudinal_polar_phonon_meV": 122}, "ground_state": {"method": "r²SCAN", "program": "dft", "energy_above_hull_meV_per_atom": 0, "magnetic_order": "none"}, "notes_on_the_results": {"notes": ["ε∞ is 2.21 and ε₀ is 4.10, and 1/ε∞ − 1/ε₀, as a mean over directions, is 0.208. The longitudinal polar modes that screen most lie between 116 and 180 meV.", "Electrons, at Γ: the conductivity mass is 0.62, and α uses ⟨√m⟩² = 0.62. Summed over the polar modes, α is 1.77, and with a mean phonon of 122 meV the length √(ħ/2mω) is 7.1 Å. The polaron is bound by 222 meV, and its mass is 0.88.", "Holes, at Γ: the conductivity mass is 2.8, and α uses ⟨√m⟩² = 2.4, over 2 bands. Summed over the polar modes, α is 3.47, and with a mean phonon of 122 meV the length √(ħ/2mω) is 3.6 Å. The polaron is bound by 444 meV, and its mass is 6.5. The bands' mixing, which is left out, would make the polaron heavier. By direction and band, the masses run from about 1.5 to 6.2 or more, so one mass stands for them only roughly. So heavy a carrier, with so short a length, may really be a small polaron, which this model doesn't describe.", "Each band within 0.12 eV of an edge is calculated out to 0.4 Å⁻¹ from it, and interpolated smoothly between the calculated directions. The conductivity mass is from the carriers' mean squared speed in those bands, by Boltzmann's weights. Their kT is set to two fifths of the phonons' energy, so that a parabolic band's current would be carried at that energy.", "For the coupling and the range of masses, a band is taken as a parabola in each direction, which understates α and the polaron's mass where it flattens further out. Where it doesn't reach the phonons' energy, the parabola is fitted where it comes nearest to that, and is rough. In the coupling, a split-off band counts by its Boltzmann factor at 300 K, or is left out if it's over 0.04 eV away and flat in some direction. A polaron's mass is the conductivity mass times the factor that Feynman's whole solution gives for the ellipsoid that best fits its band."]}, "run_times": {"this_property": ["r²SCAN DFPT Γ-point phonons, permittivity and Born charges with their ground state (14 atoms, 64 k-points, further k-points of its own for the field's response): 18 s on 16 vCPUs (AMD EPYC).", "r²SCAN single point with band energies (14 atoms, 64 k-points, bands at 56 k-points): 8 s on 4 vCPUs (AMD EPYC).", "Together these used 5.3 vCPU-minutes."]}}